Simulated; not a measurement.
{"film": "amorphous In–Ga–Zn oxide (In:Ga:Zn = 5:1:6)", "defect": "one H in an oxygen vacancy", "method": "Plane-wave PAW DFT in VASP 6.6.1, with the potentials In_d, Ga_d_GW, Zn, O and H, at 450 eV, in a periodic amorphous cell of about 72 metal atoms, made self-consistent at the one k-point (¼, ¼, ¼). Each run begins with a rough one in PBEsol, which in a charged cell gives a BRMIX warning, as it starts from neutral atoms. Every run is a single point at a structure that r²SCAN relaxed in our DFT code, in a cell that a learned potential had quenched. A defect's structure is a minimum from a search about one site. It needn't be the lowest there, nor its charge the stable one. The cell has one defect for about 100 O, and a uniform background cancels any charge. Its O are matched to the perfect film's by the least movement, which also names any vacant site, and a distance from the defect is from the nearest of that site and its H. r²SCAN and LAK are meta-GGAs, and HSE06 is a screened hybrid. A shift is a core electron's binding energy, as XPS sees it, less its element's mean in the perfect cell. An initial-state shift has no hole, and is that of the depth of r²SCAN's 1s level, for the metals too. A shift with the hole comes from the cost in total energy of taking an electron from one atom's O 1s, In 3d, Ga 2p or Zn 2p shell and out of the cell, while the valence electrons relax, without spin, and the atoms and the other core electrons are held. That cost less the 1s level's depth is set against its mean over eight O, or two atoms of that metal, drawn at random from the perfect cell, and the difference is added to the initial-state shift. A defect's cell is aligned with the perfect one on the levels of the half of the atoms that lie furthest from the defect. The atoms described are any hydroxyl's O, the nearest metal to any H on metal and, where electrons are trapped, the nearby metal or pair of metals whose spheres gain most s electrons in r²SCAN. Beside an H, those must also match the metals that hold the electrons in our DFT code. If that leaves no O or no metal, the most changed one is added, which is that within 4 Å whose 1s level the defect moves most, up or down. In, Ga and Zn count as bonded to O within 2.65, 2.35 and 2.5 Å, and to H within 2.45, 2.2 and 2.25, and H to O within 1.3.", "film's_making": "The film is modelled by 7 cubic, periodic and stoichiometric cells of 162 atoms, with no surface and no hydrogen of their own. A learned potential cooled each from a melt, at 10 K/ps from 1,900 to 700 K, at no pressure. 1 more of this film's cells was dropped for beginning to crystallise. r²SCAN relaxed the cells to zero pressure, though a cube keeps a shear stress of about 1 GPa, and aged them: it put a vacancy (neutral, and +2) or a proton at each O, or a hydride beside each metal atom, relaxed, undid that and relaxed again, and kept any form that was over 0.04 eV lower with no O–O or metal–metal bond. A wider search can still find lower ones. A sputtered or ALD film isn't made so, and its structure may differ.", "known_errors": "An initial-state shift can have the wrong sign beside a defect: in our first 450 or so defects, r²SCAN's hole added 0.4 to 1.0 eV at a hydroxyl, and took 0.3 to 1.0 eV from a metal with trapped electrons, 0.2 ± 0.1 from a hydride's metal and 0.1 ± 0.2 from an O beside a vacancy. Beside a charged defect that was alone, with no free carriers, the shifts would be roughly 0.2 eV higher for each positive charge and lower for each negative one, which can be 100% of them, and that isn't added. The few drawn atoms leave the zero of the shifts with a hole unsure by about 0.04 eV, or 8% of a shift of 0.5 eV. In five defects' cells, a cutoff of 600 eV or four k-points moved r²SCAN's shifts by at most 0.01 eV, or 2% of their mean size. Between gases, such shifts were within about 5% of those of PySCF with all electrons, though each metal had only two or three gases. No larger cell was tried, and no second code has repeated a film.", "lab_check": "Against hydroxyls' measured O 1s shifts in eight crystalline hydroxides and oxyhydroxides, r²SCAN's were 14% (0.16 eV) off on average, mostly too small, which passes our bar of 25%. LAK's and HSE06's were 12% off. In amorphous InGaZnO₄, ZnGa₂O₄ and ZnAl₂O₄, seven separations of O 1s from a metal's line, less the same in that metal's own oxide, were 92% (0.23 eV) off in r²SCAN, which misses that bar, though the sources themselves scatter by 0.1 to 0.3 eV. The shifts of metal–metal bonds in GaSe and InSe had the right sign and were 33% too small, but are too few for a test. No shift at a vacancy or a hydride was checked.", "series": "XPS shifts: single H atoms in oxygen vacancies in amorphous In–Ga–Zn oxide (In:Ga:Zn = 5:1:6)", "cell": {"name": "cell 7, site 100", "atoms_with_no_defect": "In30 Ga6 Zn36 O90", "side_Å": 12.73, "film's_density_g/cm³": 6.14}, "charge": "+1", "hydrogen_is": "H on metal", "metals_about_the_vacant_site_in_the_perfect_film": "In3Zn", "atoms_within_4_Å_of_the_defect_or_described_below,_by_their_numbers_in_this_cell,_xyz_in_Å": "the vacant site: -0.28 0.38 0.10; H 161: 0.00 0.00 0.00; Zn 48: 1.10 -0.07 -1.34; In 14: -0.49 -1.85 0.58; In 0: 0.17 1.29 2.29; O 125: -1.70 1.93 1.62; O 160: -2.17 -1.51 -0.65; O 111: 1.47 -1.81 1.45; In 28: -1.95 0.10 -2.07; O 123: -0.93 1.98 -2.07; In 20: -1.28 2.99 -0.31; O 96: 0.00 -0.72 -2.83; O 73: 2.09 1.30 1.57; O 81: 2.83 -0.74 -0.63; O 116: 2.08 1.58 -1.81; O 98: 0.71 3.50 0.18; Zn 38: 2.33 2.38 -0.10; O 74: -3.58 0.95 -0.86; In 23: 3.16 -0.57 1.57; Zn 36: 2.39 -2.63 -0.33; O 122: 0.48 -3.59 -0.13; O 146: -1.23 -2.47 2.39; Zn 39: -3.59 1.67 0.99; O 104: 0.22 -0.12 3.72; Zn 46: 0.36 -2.69 -2.90", "atoms": [{"line": "O 1s of atom 125", "is": "the most changed O within 4 Å", "neighbours_(and_how_many_O_each_metal_has)": "Zn at 2.01 Å (4 O), In at 2.09 Å (4 O), In at 2.24 Å (5 O), In at 2.30 Å (6 O)", "from_the_defect_Å": 2.6, "in_the_perfect_film": "Zn at 1.96 Å (4 O), In at 2.13 Å (5 O), In at 2.17 Å (6 O), In at 2.22 Å (5 O)", "moved_from_there_Å": 0.24, "initial-state_shift_in_r²SCAN_eV": 0.65, "of_which_the_change_from_the_perfect_film_eV": 0.41, "shift_with_the_hole_eV": {"r²SCAN": 0.53, "LAK": 0.56, "HSE06": 0.58}}, {"line": "Zn 2p of atom 48", "is": "the nearest metal to an H on metal", "neighbours": "O at 1.95, 1.98 and 1.99 Å; H at 1.74 Å; nearest metal Zn at 2.75 Å", "from_the_defect_Å": 1.74, "in_the_perfect_film": "O at 1.98, 1.99, 1.99 and 2.00 Å; nearest metal Zn at 2.74 Å", "moved_from_there_Å": 0.09, "initial-state_shift_in_r²SCAN_eV": 0.77, "of_which_the_change_from_the_perfect_film_eV": 0.52, "shift_with_the_hole_eV": {"r²SCAN": 0.45, "LAK": 0.45, "HSE06": 0.42}}], "other_atoms_within_4_Å": {"columns": "the atom (and its neighbours), its distance from the defect in Å, its initial-state shift in r²SCAN, and the change in that from the perfect film, in eV", "rows": ["In 14 (4 O and 1 H, was 5 O) 2.00 0.05 0.11", "In 0 (4 O, was 5 O) 2.41 0.27 0.31", "O 160 (In2Zn, was In2Zn2) 2.73 -0.11 0.04", "O 111 (In2Zn2) 2.74 -0.55 -0.09", "In 28 (5 O) 2.76 -0.03 -0.09", "O 123 (In3, was In3Zn) 2.77 0.01 -0.01", "In 20 (5 O) 2.83 0.34 -0.08", "O 96 (In2Zn2) 2.92 0.09 -0.04", "O 73 (In3Zn) 2.92 0.18 0.19", "O 81 (InZn3) 2.99 -0.20 -0.05", "O 116 (InZn3) 3.18 0.22 0.00", "O 98 (In3Zn) 3.28 0.41 -0.05", "Zn 38 (4 O) 3.29 0.02 -0.05", "O 74 (InZn3) 3.49 -0.14 -0.06", "In 23 (6 O) 3.57 -0.47 -0.03", "Zn 36 (5 O) 3.57 0.07 -0.06", "O 122 (In2Zn2) 3.63 -0.27 0.01", "O 146 (In2Zn) 3.65 -0.26 0.04", "Zn 39 (4 O) 3.66 0.36 -0.05", "O 104 (In2Zn) 3.68 -0.32 0.09", "Zn 46 (4 O) 3.98 -0.30 0.00"]}, "initial-state_shifts_in_r²SCAN_of_the_cell's_89_O": {"mean_change_from_the_perfect_film_of_the_13_within_4_Å_eV": 0.04, "greatest_eV": {"here": 0.74, "at_the_same_sites_in_the_perfect_film": 0.75}, "number_over_+0.8_eV": {"here": 0, "at_the_same_sites_in_the_perfect_film": 0}}, "rough_addition_to_the_shifts_beside_the_defect_if_it_were_alone,_with_no_background_or_free_carriers,_as_a_point_charge_in_the_film's_calculated_static_permittivity_eV": 0.19, "mean_seconds_for_one_hole_on_16_vCPUs,_with_the_last_two_starting_from_r²SCAN's_orbitals": {"the start in PBEsol": 202, "r²SCAN": 352, "LAK": 410, "HSE06": 2442}, "run_times": ["r²SCAN ground state, with core levels and field gradients, in VASP, 2 runs (162 atoms): 381 to 623 s each on 16 vCPUs (AMD EPYC, Intel Xeon).", "single points with a core hole in r²SCAN, then LAK, then HSE06, in VASP, 2 runs (162 atoms): 3,188 to 3,631 s each on 16 vCPUs (AMD EPYC).", "LAK ground state, with core levels and field gradients, in VASP (162 atoms): 921 s on 16 vCPUs (AMD EPYC).", "HSE06 ground state, with core levels and field gradients, in VASP (162 atoms): 3,914 s on 16 vCPUs (AMD EPYC)."]}